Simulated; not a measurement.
{"material": "amorphous Sb₃₄Ge₂₈Te₃₈", "family": "selector and phase-change alloys", "design": {"base": "Sb", "second": "Te", "second_percent": 38, "third": "Ge", "third_percent": 28, "fourth": null, "fourth_percent": 0}, "nominal_atomic_percent": {"Ge": 28.0, "Sb": 34.0, "Te": 38.0}, "method": "One cell of this glass, which learned potentials quenched from the melt and DFT then relaxed. One cell's values scatter about the glass's. The melts were cooled under a load, which was chosen to bring six trial glasses near their measured densities. So fast a quench leaves more disorder than a real glass has, and the composition may really crystallise or unmix. The cells were relaxed in r²SCAN+rVV10 at one k-point, without spin, first by VASP and then more tightly by our DFT code, which moved this cell's atoms by up to 1.03 Å. The density, the neighbours, the spectrum and HSE06's levels are our DFT code's, of the cells as it left them. The moduli, the formation energy and any dielectric constant are VASP's, of the cells as VASP had left them. A cell counts as relaxed if no force is over 0.15 eV/Å. A learned potential proposes how the ions follow a strain or a field, and directions in which it slides are pinned. That can leave one cell's modulus a fifth too high. The moduli are Voigt's averages, an upper bound. Neighbours are counted within 0.4 Å of the sum of their covalent radii but not across four-membered rings, and their means are over the atoms. The mean bond length averages each kind of bond's median. The formation energy is from the elements' crystals and molecules, whose runs had their own cutoff and k-meshes, with no correction. The electrons' responses are plain r²SCAN's. The spectrum is our DFT code's, of independent electrons on a 2×2×2 mesh, with the empty bands raised by HSE06's shift. Tauc's line is fitted where α is 100,000 to 400,000 per cm. The index is at 1550 nm, from that spectrum alone. The index leaves out the defects' absorption, below the Tauc gap or under 0.25 eV in r²SCAN. A nearly gapless cell's index can be a fifth from the others'. In plain r²SCAN this cell's gap is 0.26 eV at Γ, but 0.13 eV on the spectrum's mesh, so a gap at Γ overstates its band gap.", "check_against_measurements": {"summary": "Against measurements on chalcogenide films and glasses, this method's mean error, and its root-mean-square error in a change, were: density 3% low and 4% (32 cases, and 1 with no value); Young's modulus 14% low and 20% (32 cases); index 7% high and 11% (18 cases); dielectric constant κ 4% high and 24% (8 cases, and 2 with no value); Tauc gap 22% low and 29% (27 cases). Over amorphous materials of all sorts, they were 1% high and 2% for 50 bond lengths, and 1% high and 13% for 53 coordination numbers. Between like materials the Tauc gap did no better than predicting no change. There were too few cases to judge dielectric constant κ. No formation energy or thermal conductivity was compared. The check didn't have our DFT code's relaxation, spectra and levels, so the errors with those are untested.", "properties": {"density": {"bar": "met", "least_change_taken_as_resolved": "10%"}, "Young's modulus": {"bar": "missed, with an error in a change of 20%, against a bar of 13% and 44% for predicting no change", "least_change_taken_as_resolved": "22%"}, "refractive index": {"bar": "missed, with an error in a change of 11%, against a bar of 3.5% and 22% for predicting no change", "least_change_taken_as_resolved": "13%"}, "mean bond length": {"bar": "missed, with an error in a change of 2.7% among films, against a bar of 2% and 22% for predicting no change", "least_change_taken_as_resolved": "4%"}, "mean coordination number": {"bar": "missed, with an error in a change of 13% (15% among films), against a bar of 10% and 69% for predicting no change", "least_change_taken_as_resolved": "17%"}}, "failed": {"Tauc gap, between like materials": "an error in a change of 29%, against a bar of 9% and 24% for predicting no change"}}, "atoms_in_the_cell": {"Ge": 28, "Sb": 34, "Te": 38}, "density_g_per_cm3": 5.895, "youngs_modulus_gpa": null, "mean_coordination": 3.04, "mean_bond_length_angstrom": 2.778, "formation_energy_ev_per_atom": 0.076, "refractive_index": 5.908, "tauc_gap_ev": 0.263, "bulk_modulus_gpa": null, "shear_modulus_gpa": null, "hse06_gap_between_levels_at_gamma_ev": 0.394, "failures": ["It gave no response to a field. As VASP had left it, its gap in r²SCAN is under 0.25 eV, which is too narrow for a finite field."], "structure_from_the_learned_potential": {"cubic_cell_side_angstrom": 14.584, "positions_angstrom": {"Ge": [[12.215, 1.117, 0.467], [4.053, 3.832, 9.16], [4.288, 8.928, 5.219], [1.236, 2.147, 10.95], [13.359, 8.987, 7.911], [10.321, 0.831, 3.763], [10.797, 3.04, 7.355], [3.687, 2.822, 11.43], [6.564, 3.12, 6.153], [8.621, 14.53, 5.327], [8.021, 11.131, 1.598], [12.628, 5.982, 5.565], [13.213, 12.604, 2.673], [9.522, 8.43, 4.606], [4.556, 6.136, 8.287], [5.149, 12.561, 6.801], [0.051, 1.22, 0.824], [13.463, 12.059, 12.658], [1.075, 12.256, 7.531], [7.971, 9.664, 13.994], [9.44, 5.233, 9.718], [11.221, 13.999, 1.987], [11.989, 8.193, 11.328], [5.065, 7.514, 1.762], [4.815, 10.169, 7.298], [9.62, 13.357, 12.749], [11.246, 14.375, 9.258], [10.95, 6.039, 7.718]], "Sb": [[3.242, 13.995, 0.991], [12.131, 1.43, 5.623], [6.505, 8.547, 3.761], [5.442, 0.854, 12.19], [8.868, 2.905, 2.925], [13.793, 5.257, 1.575], [1.601, 2.934, 6.169], [3.519, 6.367, 5.73], [6.199, 5.895, 11.853], [2.578, 4.786, 3.065], [1.272, 3.581, 0.43], [13.069, 7.029, 13.872], [8.14, 2.016, 11.915], [7.15, 3.802, 9.863], [6.787, 9.396, 8.943], [0.062, 0.519, 6.894], [4.305, 7.675, 10.447], [8.074, 14.083, 9.479], [5.169, 14.003, 9.101], [6.414, 12.454, 13.055], [2.706, 10.402, 3.623], [6.251, 5.781, 4.822], [7.411, 12.104, 5.347], [5.619, 11.56, 10.525], [3.781, 4.837, 13.133], [10.159, 5.436, 13.356], [1.903, 6.312, 11.552], [11.745, 8.989, 1.018], [0.024, 9.252, 3.735], [1.052, 8.325, 13.568], [8.754, 11.592, 8.089], [8.442, 1.548, 7.488], [10.66, 10.445, 10.232], [2.844, 11.021, 11.025]], "Te": [[3.989, 11.613, 14.22], [2.908, 13.018, 5.553], [0.257, 0.025, 3.146], [10.662, 8.778, 7.153], [14.344, 10.986, 0.947], [9.544, 4.383, 5.251], [1.304, 14.483, 13.552], [14.374, 3.772, 12.569], [11.032, 3.71, 11.171], [13.237, 1.634, 9.067], [6.581, 1.449, 4.018], [10.952, 10.915, 13.161], [4.274, 1.992, 7.302], [13.255, 11.372, 5.03], [9.966, 10.856, 3.428], [5.584, 8.336, 13.925], [7.067, 6.561, 7.583], [9.067, 7.346, 11.357], [13.03, 6.652, 9.368], [1.908, 13.479, 9.883], [7.808, 3.928, 14.033], [11.512, 7.024, 3.342], [2.891, 2.062, 3.671], [1.399, 4.23, 9.069], [5.221, 1.304, 0.365], [8.887, 13.639, 0.787], [5.198, 4.882, 1.98], [12.835, 12.237, 9.8], [13.751, 3.805, 4.485], [11.475, 3.613, 1.049], [14.435, 9.675, 11.369], [2.462, 9.782, 8.406], [5.855, 12.018, 2.818], [2.506, 7.926, 1.966], [11.077, 13.436, 6.7], [11.865, 0.303, 12.628], [9.109, 7.636, 0.878], [0.222, 7.506, 6.103]]}}, "structure_relaxed_by_dft": {"cubic_cell_side_angstrom": 14.589, "positions_angstrom": {"Ge": [[12.181, 1.324, 0.551], [4.496, 3.489, 9.201], [4.345, 8.774, 5.156], [0.996, 2.994, 10.478], [13.402, 9.557, 7.871], [10.436, 0.865, 3.921], [10.315, 2.914, 7.666], [3.36, 2.606, 11.224], [6.286, 2.944, 6.095], [8.855, 14.259, 5.437], [8.054, 11.301, 1.584], [12.692, 6.166, 5.681], [13.46, 12.83, 2.564], [9.475, 8.554, 4.562], [4.431, 5.784, 8.174], [5.13, 12.405, 6.779], [0.039, 1.391, 0.755], [13.44, 12.227, 13.135], [1.128, 11.896, 7.731], [8.149, 9.729, 13.998], [9.4, 5.224, 9.218], [11.291, 14.094, 2.034], [11.517, 8.689, 11.462], [5.021, 7.426, 1.595], [4.918, 9.99, 7.228], [9.544, 13.434, 13.038], [10.911, 0.097, 9.206], [11.27, 6.448, 7.793]], "Sb": [[3.064, 13.889, 0.914], [12.081, 1.626, 5.95], [6.499, 8.424, 3.614], [5.191, 0.489, 12.223], [8.944, 2.957, 3.107], [13.915, 5.478, 1.538], [1.531, 3.102, 6.249], [3.541, 6.223, 5.59], [6.19, 5.611, 11.894], [2.802, 4.37, 2.855], [1.253, 3.713, 0.314], [13.173, 7.173, 13.894], [7.859, 1.56, 11.848], [7.057, 3.548, 9.919], [6.864, 9.126, 8.869], [0.109, 0.611, 6.867], [4.402, 7.372, 10.356], [8.249, 13.886, 9.508], [5.092, 13.684, 9.172], [6.515, 12.505, 13.164], [2.771, 10.23, 3.52], [6.291, 5.663, 4.689], [7.388, 11.954, 5.25], [5.911, 11.342, 10.613], [3.607, 4.694, 12.913], [10.308, 5.241, 13.002], [1.832, 6.45, 11.413], [11.887, 9.037, 1.175], [0.041, 9.303, 3.703], [1.135, 8.485, 13.467], [8.841, 11.257, 8.058], [8.12, 1.298, 7.406], [10.047, 10.939, 10.685], [3.141, 10.598, 11.127]], "Te": [[3.973, 11.572, 14.123], [2.762, 12.726, 5.689], [0.376, 0.362, 3.175], [10.807, 8.976, 6.953], [0.101, 11.197, 0.918], [9.472, 4.382, 5.47], [1.217, 14.564, 13.459], [14.031, 3.763, 12.473], [11.348, 3.905, 10.658], [14.06, 1.056, 9.56], [6.583, 1.509, 3.86], [10.966, 11.134, 13.825], [4.096, 1.713, 7.278], [13.436, 11.566, 4.886], [9.966, 10.984, 3.433], [5.739, 8.286, 13.852], [7.025, 6.39, 7.452], [9.088, 7.213, 11.255], [13.042, 7.422, 9.552], [2.257, 13.11, 10.029], [8.159, 3.556, 13.953], [11.38, 6.938, 3.472], [3.172, 1.725, 3.587], [1.051, 4.784, 8.534], [5.005, 1.243, 0.313], [8.795, 13.908, 1.022], [5.326, 4.781, 1.686], [12.287, 12.502, 10.137], [13.579, 3.879, 4.678], [11.594, 3.811, 1.251], [14.377, 10.147, 11.561], [2.552, 9.574, 8.39], [5.87, 12.216, 2.872], [2.456, 7.706, 1.938], [11.05, 13.355, 6.803], [11.53, 0.638, 12.742], [9.345, 7.726, 0.815], [0.197, 7.819, 6.153]]}}, "structure_as_vasp_had_left_it": {"cubic_cell_side_angstrom": 14.613, "positions_angstrom": {"Ge": [[12.276, 1.16, 0.499], [4.045, 3.815, 9.147], [4.376, 8.93, 5.164], [1.182, 2.084, 10.936], [13.421, 9.191, 7.933], [10.324, 0.916, 3.802], [10.713, 3.086, 7.461], [3.648, 2.826, 11.423], [6.444, 3.108, 6.108], [8.726, 14.477, 5.414], [7.806, 11.106, 1.775], [12.675, 5.976, 5.577], [13.327, 12.689, 2.491], [9.515, 8.506, 4.672], [4.658, 6.097, 8.226], [5.114, 12.552, 6.837], [0.106, 1.25, 0.774], [13.424, 12.132, 12.874], [1.016, 12.038, 7.608], [7.838, 9.766, 14.108], [9.406, 5.388, 9.718], [11.253, 14.085, 2.03], [12.05, 8.355, 11.44], [5.003, 7.419, 1.741], [4.889, 10.133, 7.274], [9.537, 13.445, 12.909], [11.183, 14.489, 9.257], [11.01, 6.166, 7.766]], "Sb": [[3.229, 14.004, 0.94], [12.154, 1.567, 5.651], [6.552, 8.546, 3.633], [5.425, 0.819, 12.162], [8.879, 3.033, 2.967], [13.931, 5.278, 1.571], [1.609, 2.867, 6.245], [3.603, 6.365, 5.69], [6.228, 5.884, 11.934], [2.72, 4.491, 3.109], [1.32, 3.597, 0.378], [13.148, 7.048, 13.881], [8.112, 1.931, 11.888], [7.164, 3.811, 9.91], [6.886, 9.369, 8.901], [0.023, 0.445, 6.935], [4.373, 7.642, 10.435], [8.091, 14.182, 9.502], [5.156, 13.92, 9.187], [6.459, 12.586, 13.16], [2.785, 10.401, 3.57], [6.357, 5.786, 4.796], [7.381, 12.096, 5.397], [5.764, 11.52, 10.611], [3.781, 4.833, 13.161], [10.255, 5.36, 13.393], [1.928, 6.321, 11.51], [11.775, 8.983, 1.031], [0.094, 9.282, 3.701], [1.127, 8.377, 13.575], [8.745, 11.677, 8.051], [8.357, 1.576, 7.436], [10.537, 10.497, 10.451], [2.976, 10.834, 11.023]], "Te": [[3.956, 11.655, 14.117], [2.785, 12.838, 5.624], [0.356, 0.049, 3.118], [10.746, 8.89, 7.194], [14.455, 11.041, 0.77], [9.587, 4.44, 5.346], [1.291, 14.49, 13.47], [14.337, 3.602, 12.593], [11.156, 3.879, 11.077], [13.402, 1.52, 9.188], [6.629, 1.538, 3.926], [10.838, 11.009, 13.333], [4.265, 1.864, 7.3], [13.273, 11.451, 4.824], [9.908, 10.906, 3.435], [5.536, 8.319, 13.965], [7.19, 6.608, 7.485], [9.066, 7.372, 11.578], [13.088, 6.864, 9.434], [1.939, 13.333, 9.867], [7.929, 3.798, 14.082], [11.423, 6.998, 3.349], [3.093, 1.786, 3.69], [1.37, 4.238, 8.898], [5.086, 1.388, 0.291], [8.877, 13.689, 0.916], [5.276, 4.781, 1.94], [12.625, 12.282, 9.888], [13.805, 3.768, 4.428], [11.604, 3.643, 1.163], [14.432, 9.867, 11.483], [2.494, 9.681, 8.364], [5.805, 12.446, 2.89], [2.441, 7.737, 1.995], [11.08, 13.471, 6.695], [11.692, 0.442, 12.711], [9.171, 7.741, 0.792], [0.191, 7.688, 6.073]]}}, "notes_on_the_results": {"why_null": "Values of youngs_modulus_gpa, bulk_modulus_gpa and shear_modulus_gpa that aren't known to be sound are left out."}, "run_times": ["melt and quench on a learned NEP in LAMMPS, and an anneal on PET-MAD-S 1.6, 6 runs (100 atoms): 755 to 1,172 s each on 4 vCPUs (AMD EPYC, Intel Xeon).", "r²SCAN+rVV10 relaxation in our DFT code, 6 runs (100 atoms): 61 to 217 s each on 8 vCPUs (AMD EPYC).", "r²SCAN optical spectrum and HSE06 levels in our DFT code, 6 runs (100 atoms): 117 to 164 s each on 16 vCPUs (AMD EPYC, Intel Xeon)."]}